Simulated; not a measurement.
{"formula": "FrCe2CuSe4", "space_group": "Cmcm", "property": "magnetic ground state among collinear orders", "method": {"name": "r²SCAN+rVV10", "program": "dft", "known_error": "On compounds of Ce, Yb and the actinides in our tests, it told rightly whether a magnet has a net moment or is an antiferromagnet in 29 of 41, and gave moments to 30 of 43 that have no magnetic order."}, "notes": ["The moments are spins alone, and a site's is that within a sphere whose radius is about 0.4 of its atom's shortest bond.", "The values with spin–orbit coupling rest on a further run, with no atom moved and the spins started along c. All the others leave it out. A small change in Ce's spin doesn't show that the coupling matters little.", "One compound that might be among its lowest competing phases, FrCe₂Cu₃Se₅ (structure by analogy, space group Cm, with 22 atoms in its primitive cell), went uncalculated, so the energy above the hull may be too low.", "Nearly all the compounds of Fr from which the hull is built are copies of like elements' compounds, so a missing competing phase is likelier than usual.", "r²SCAN leaves the 4f electron of trivalent Ce at the Fermi level, which can make an insulator a metal. A partly filled 4f shell has several states in r²SCAN, and a calculation can end in one that is up to 0.1 eV per atom above the lowest.", "Beside the open 4f shell of trivalent Ce, Eu or Yb, the gap in r²SCAN+rVV10 usually opens at the 4f levels, and was 4 to 8 times too narrow in our tests on five oxides.", "The moment on Ce is the spin alone, without the orbital moment, which opposes the spin and is usually larger."], "caution": "Some of these results are doubtful; see the notes after them.", "values": {"magnetic_order": "antiferromagnetic", "kind_of_order_is_decided_in_this_method": false, "net_moment_μB_per_formula_unit": 0.0, "site_moments_μB": {"Ce": [1.02, -1.02]}, "with_spin_orbit": {"sizes_of_spin_moments_μB": {"Ce": 1.01}}, "without_it_on_the_same_k_points": {"sizes_of_spin_moments_μB": {"Ce": 1.02}}, "list_of_orders": [{"order": "the ground state's order (spins opposed in none of the Ce–Ce pairs at 4.28 Å, all at 4.42 Å, all at 4.45 Å, all at 5.60 Å and all at 6.15 Å)", "energy_meV_per_magnetic_atom": -1.5}, {"order": "spins opposed in all of the Ce–Ce pairs at 4.28 Å, none at 4.42 Å, half at 4.45 Å, all at 5.60 Å and all at 6.15 Å", "energy_meV_per_magnetic_atom": -1.4}, {"order": "spins opposed in none of the Ce–Ce pairs at 4.28 Å, all at 4.42 Å, all at 4.45 Å, none at 5.60 Å and all at 6.15 Å", "energy_meV_per_magnetic_atom": -1.1}, {"order": "spins opposed in none of the Ce–Ce pairs at 4.28 Å, all at 4.42 Å, none at 4.45 Å, all at 5.60 Å and all at 6.15 Å", "energy_meV_per_magnetic_atom": -1.0}, {"order": "parallel spins", "energy_meV_per_magnetic_atom": 0}]}, "structure": {"cell": {"a": 4.283, "b": 15.085, "c": 14.702}, "sites": [["Fr", "4c", 0, 0.1036, 0.25], ["Ce", "8f", 0, 0.3656, 0.0595], ["Cu", "4c", 0, 0.8323, 0.25], ["Se", "4a", 0, 0, 0], ["Se", "4c", 0, 0.4162, 0.25], ["Se", "8f", 0, 0.2581, 0.6106]], "relaxed_in": "r²SCAN+rVV10", "starting_structure": "a guess, made by putting other elements into another crystal's structure, with its cell estimated from like compounds, by learned potentials and a fit to DFT's volumes"}, "ground_state": {"method": "r²SCAN+rVV10", "program": "dft", "energy_above_hull_meV_per_atom": 0}, "notes_on_the_results": {"notes": ["By their coarse meshes of k-points, the list's energies can be several meV off.", "The magnetic order is undecided, since the states that were compared may fill their orbitals differently. The values are for the one that ends lowest. Spins are parallel out to 4.28 Å, and opposed in all of the Ce–Ce pairs at 4.42 Å and in all at 4.45 Å. The spins form alternating (001) layers, 1.8 to 5.6 Å apart. The pairs that Se bridges at over 140° are Ce–Se–Ce at 5.60 Å (149°) and 6.15 Å (180°), all opposed.", "This is the lowest state found from 14 collinear starts. The list's distances and energies, per Ce, are from rougher runs with fewer k-points, on the structure relaxed from parallel spins. With the full k-points, and relaxed only where that promised a gain, this state lies 70 meV per Ce below parallel spins. Relaxing this order promised next to no gain, so its structure is the one to which the parallel start relaxed. The list leaves out further states, from −0.9 up.", "In our runs on such 4f spins, the parallel order and the best opposed one mostly lie within a few meV, so a difference this large probably comes from another filling of the 4f orbitals. So the order is in doubt."]}}